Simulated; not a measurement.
{"formula": "(NH4)2SeBr6", "space_group": "Fm-3m", "property": "band gap", "method": {"name": "HSE06, without phonons or spin–orbit coupling, but for the values that name the coupling", "program": "dft", "known_error": ""}, "notes": ["The change that spin–orbit coupling makes to the gap is from HSE06 made self-consistent with it."], "structure": {"cell": {"a": 10.397}, "sites": [["N", "8c", 0.25, 0.25, 0.25], ["H", "32f", 0.307, 0.307, 0.307], ["Se", "4a", 0, 0, 0], ["Br", "24e", 0.2479, 0, 0]], "relaxed_in": "r²SCAN+rVV10", "starting_structure": "a calculated one from the Open Quantum Materials Database"}, "values": {"band_gap_eV": 2.24, "gap_type": "indirect", "valence_top_at": "W", "conduction_bottom_at": "L", "least_direct_gap_eV": 2.59, "least_direct_gap_at": "L", "band_gap_with_spin_orbit_eV": 2.19, "least_direct_gap_with_spin_orbit_eV": 2.47}, "ground_state": {"method": "r²SCAN+rVV10", "program": "dft", "energy_above_hull_meV_per_atom": 0, "band_gap_eV": 1.73, "magnetic_order": "none"}, "run_times": {"this_property": ["HSE06 single point with band energies, 2 runs (17 atoms, 3×3×3 k-mesh): 9 s (bands at 1 k-point) and 17 s (bands at 3 k-points) on 16 vCPUs (Intel Xeon).", "r²SCAN+SOC single point with band energies (17 atoms, 3×3×3 k-mesh, with a search for the band edges over many further k-points): 8 s on 16 vCPUs (Intel Xeon).", "HSE06+SOC single point with band energies (17 atoms, 3×3×3 k-mesh, bands at 2 k-points): 1.9 min on 16 vCPUs (Intel Xeon).", "r²SCAN single point, 2 runs (17 atoms): 6 s (3×3×3 k-mesh) and 14 s (5×5×5 k-mesh) on 4 vCPUs (Intel Xeon).", "r²SCAN single point with band energies, 2 runs (17 atoms, 3×3×3 k-mesh): 10 s (bands at 21 k-points) and 12 s (bands at 5 k-points) on 4 vCPUs (Intel Xeon).", "Together these used 42 vCPU-minutes."]}}